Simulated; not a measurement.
{"film": "amorphous TeO₂", "guest": "Tl", "charge": "+1", "method": "Plane-wave PAW DFT in our DFT code, at Γ, in fixed periodic cells with one added atom of the guest. Many starts were proposed by a learned potential, and r²SCAN found every structure here, with a cutoff of 330 eV, coarse grids and a held total spin. Energies are single points at those structures, with a free spin and the program's search for lower electronic states, in r²SCAN, r²SCAN+rVV10 and PBEsol at 570 eV, and in HSE06 and DD-PBE0 at 510 eV. (The cutoffs are smooth, and the program's warnings quote their upper ends, 10% higher.) Another method may prefer another site, spin or path than r²SCAN's. DD-PBE0 is PBE0 with 1/ε∞ of exact exchange, here 0.22. A full shell with a wide gap was tested for a magnetic state only in r²SCAN. There is no spin–orbit coupling, and no thermal or zero-point term. A cell's highest filled and lowest empty Kohn–Sham levels are given where they lie at the guest, shifted for its images, which can put them outside the gap.", "cells": "The film is modelled by 6 periodic cells, with no surface, which were chosen from 8 for a low energy and a wide gap. First the learned potential PET-MAD-S 1.6 quenched them from the melt at a median rate of about 50 K/ps, with springs to keep hot anions from pairing. r²SCAN, in an earlier build of our DFT code, then aged each by keeping whichever of over 100 local disturbances lowered it, and r²SCAN+rVV10 relaxed it to zero stress. This record uses 2 of them.", "check_against_measurements": "This film and charge haven't been checked. In the method's main check, which it missed, singly charged ions' barriers in SiO₂ and As₂Se₃ were about a quarter too low. Six looser comparisons were from 56% too low to 31% too high, and four disputed or doubtful measurements were missed by factors of 2 to 9.", "known_errors": "Cells' barriers scatter by a median 21% of their mean. A missed chain leaves a barrier too high, and a missed site too low. Searched twice as hard from another seed, 11 barriers under 2.8 eV moved by a mean of 7% (37% at worst). Higher ones are usually too high: 11 moved by a mean of 12% (39% at worst), mostly downwards. The RPA, at r²SCAN's structures, differed from 113 full shells' barriers by a mean of 4%, and VASP's r²SCAN from 14 barriers by 1%. In cells four times as large, 9 barriers at charge +1 moved by a mean of 1.4%, and 3 other saddles weren't found again. Real films have rarer and deeper traps, and other defects, than a few small cells do.", "film_alone": {"atoms_in_a_cell": {"O": 68, "Te": 34}, "density_g_per_cm3": 5.61, "r²SCAN_permittivity_at_Γ_as_a_median_of_three_cells": {"static": 24.56, "optical": 4.49}, "gap_at_Γ_eV": {"r²SCAN": 3.12, "r²SCAN+rVV10": 3.09, "PBEsol": 2.74, "HSE06": 3.91, "DD-PBE0": 4.42}}, "definitions": "A cell's barrier is the highest top on the lowest chain of hops found that takes the guest from its lowest site to a site at least 10 Å away, and counts from the lowest site. The search, in r²SCAN, pulled the guest from the low sites in many directions, ran elastic bands between some of them, converged the saddles that mattered, and relaxed to both sides of each. The other methods were run only at the first site and r²SCAN's one or two highest tops, so they can miss their own highest. It's that atom's own barrier, with no field and no other defect. The charge is the whole cell's, and the barrier has no correction for its images. The film's strain energy is that of its atoms as they stand, with the guest taken away, over the untouched film. Its lasting change compares the last site with the first, each emptied and relaxed. Two of the film's atoms count as bonded up to 0.33 Å over their covalent radii's sum, unless both are Si, Ge, B or P and they share two or more N, O or C neighbours. A bond is listed as broken or made only if their distance also changes by over 0.5 Å, and a metal's contacts with metals, Si or Ge aren't listed.", "this_charge's_mean_energy_over_the_stablest_at_mid-gap_eV": {"r²SCAN": 0.0, "HSE06": 0.0}, "mean_barrier_eV": {"r²SCAN": 2.03, "r²SCAN+rVV10": 2.03, "PBEsol": 1.75, "HSE06": 1.94, "DD-PBE0": 1.96}, "methods_spread_percent_of_r²SCAN's": 14, "methods_agree_on_the_cells'_order": false, "rates": {"about": "log₁₀ of the rate a second of such a move, from each method's mean barrier, with an assumed prefactor of 10¹³ a second, no field, and the film and the charge unchanged. An error of 0.2 eV is 1.5 powers of ten at 400 °C.", "100 °C": {"r²SCAN": -14.4, "r²SCAN+rVV10": -14.4, "PBEsol": -10.6, "HSE06": -13.2, "DD-PBE0": -13.5, "r²SCAN's_slowest_and_fastest_cells": [-14.6, -14.1]}, "400 °C": {"r²SCAN": -2.2, "r²SCAN+rVV10": -2.2, "PBEsol": -0.1, "HSE06": -1.5, "DD-PBE0": -1.7, "r²SCAN's_slowest_and_fastest_cells": [-2.3, -2.0]}}, "by_cell": {"cell 1": {"search": "141 pulls and 4 bands met 45 sites and 11 converged saddles, in 4,802 force calls, of which the last 3,878 gained little or nothing.", "barrier_eV": {"r²SCAN": 2.04, "r²SCAN+rVV10": 2.06, "PBEsol": 1.79, "HSE06": 1.9, "DD-PBE0": 1.93}, "r²SCAN": {"lowest_site": {"film's_bonds_changed": {"broken": {"Te–O": 1}}, "neighbours_Å": "O 2.41, O 2.62, Te 3.10", "guest's_Bader_charge_e": 0.8, "cell's_moment_μB": 0, "film's_strain_energy_eV": 0.78, "atoms_within_3.6_Å_of_the_guest_xyz": "O 1.63 -0.13 1.76; O 1.57 2.08 0.33; O -2.43 -1.03 0.82; O -1.26 0.90 2.38; O 0.26 -2.46 1.55; O 2.33 0.34 -1.73; O -2.36 0.16 -2.00; Te -1.16 -1.25 -2.59; O 1.99 -2.22 -1.28; O 0.87 2.45 -2.19; Te -2.39 2.60 -0.36"}, "highest_top": {"distance_from_the_lowest_site_Å": 7.3, "film's_bonds_changed_since_then": {"broken": {"Te–O": 3}, "made": {"Te–O": 1}}, "neighbours_Å": "O 2.45, O 2.51, O 2.55, Te 3.01", "guest's_Bader_charge_e": 0.75, "cell's_moment_μB": 0, "highest_filled_level": {"over_the_film's_valence_edge_eV": 0.33, "share_on_the_guest": 0.28}, "film's_strain_energy_eV": 1.94, "atoms_within_3.6_Å_of_the_guest_xyz": "O -0.38 1.27 -2.06; O 1.38 -0.81 -1.93; O -1.90 0.80 1.50; O 0.32 -0.66 2.68; Te 2.08 -2.17 0.15; O 0.73 2.92 0.13; Te -0.32 1.11 2.86; O 3.21 0.69 -0.25; Te -2.07 -0.41 -2.62; Te -0.31 3.15 -1.39; O -1.99 2.78 -0.57; Te 1.15 0.52 -3.24"}, "hops": [{"top_eV": 1.64, "top_is": "the highest point of a pull or a band, as no saddle converged", "neighbours_at_the_top_Å": "O 2.30, O 2.40, Te 3.00", "next_site_eV": 0.92, "neighbours_there_Å": "O 2.37, O 2.47, Te 2.94", "guest_moves_Å": 5.9, "film's_largest_move_Å": 0.6, "lesser_sites_passed": 1}, {"top_eV": 2.04, "neighbours_at_the_top_Å": "O 2.45, O 2.51, O 2.55, Te 3.01", "next_site_eV": 0.14, "neighbours_there_Å": "O 2.43, O 2.43, O 2.50, Te 3.05, Te 3.35", "guest_moves_Å": 3.6, "film's_largest_move_Å": 0.7}, {"top_eV": 1.39, "neighbours_at_the_top_Å": "O 2.33, O 2.65, O 2.66, Te 3.12, Te 3.32", "next_site_eV": 1.29, "neighbours_there_Å": "O 2.31, O 2.66, Te 3.04, Te 3.31", "guest_moves_Å": 3.9, "film's_largest_move_Å": 0.8}], "film's_bonds_changed_at_the_end": "none", "lasting_change_in_the_film_eV": 0.0}}, "cell 2": {"search": "189 pulls and 9 bands met 79 sites and 22 converged saddles, in 9,327 force calls, of which the last 3,816 gained little or nothing.", "barrier_eV": {"r²SCAN": 2.01, "r²SCAN+rVV10": 2.0, "PBEsol": 1.71, "HSE06": 1.98, "DD-PBE0": 1.99}, "r²SCAN": {"lowest_site": {"film's_bonds_changed": {"broken": {"Te–O": 2}, "made": {"Te–O": 1}}, "neighbours_Å": "O 2.58, O 2.60", "guest's_Bader_charge_e": 0.79, "cell's_moment_μB": 0, "film's_strain_energy_eV": 0.78, "atoms_within_3.6_Å_of_the_guest_xyz": "O 2.08 1.53 0.06; O 0.54 -2.43 0.77; O 0.83 -1.18 -2.34; O -1.60 2.32 0.67; O 2.72 -1.16 0.07; O 1.57 -0.79 2.68; O -2.87 0.30 1.87; O -1.04 0.55 -3.32; Te 2.24 -2.21 1.61; Te 0.10 2.01 -2.93; O -1.51 -1.82 2.68"}, "highest_top": {"distance_from_the_lowest_site_Å": 6.3, "film's_bonds_changed_since_then": {"broken": {"Te–O": 2}, "made": {"Te–O": 2}}, "neighbours_Å": "O 2.49", "guest's_Bader_charge_e": 0.74, "cell's_moment_μB": 0, "film's_strain_energy_eV": 1.51, "atoms_within_3.6_Å_of_the_guest_xyz": "O 0.97 -1.51 -1.73; O -2.27 1.29 -0.78; O 1.34 -2.29 0.95; O -0.96 1.74 2.03; O 2.90 -0.20 -0.24; O -1.52 -2.43 0.64; Te 2.36 -1.99 -0.57; Te 0.63 1.12 2.88; O 1.21 2.71 1.18; Te -1.29 -2.37 -1.81; Te -0.56 3.24 0.60; Te -3.42 0.17 0.51"}, "hops": [{"top_eV": 0.52, "neighbours_at_the_top_Å": "O 2.40, O 2.45", "next_site_eV": 0.18, "neighbours_there_Å": "O 2.44, O 2.54", "guest_moves_Å": 0.4, "film's_largest_move_Å": 2.0, "lesser_sites_passed": 1}, {"top_eV": 1.65, "top_is": "the highest point of a pull or a band, as no saddle converged", "neighbours_at_the_top_Å": "O 2.38, O 2.45, Te 3.04, Te 3.16", "next_site_eV": 0.99, "neighbours_there_Å": "O 2.40, O 2.61, Te 3.20", "guest_moves_Å": 4.9, "film's_largest_move_Å": 0.8}, {"top_eV": 2.01, "neighbours_at_the_top_Å": "O 2.49", "next_site_eV": 0.48, "neighbours_there_Å": "O 2.70, O 2.70", "guest_moves_Å": 5.8, "film's_largest_move_Å": 1.6}, {"top_eV": 0.7, "neighbours_at_the_top_Å": "O 2.65", "next_site_eV": 0.5, "neighbours_there_Å": "O 2.65, O 2.65, O 2.69", "guest_moves_Å": 0.2, "film's_largest_move_Å": 1.7}, {"top_eV": 1.98, "neighbours_at_the_top_Å": "O 2.65, O 2.65, O 2.69, Te 3.30", "next_site_eV": 1.53, "neighbours_there_Å": "O 2.38, O 2.51, Te 3.15, Te 3.28", "guest_moves_Å": 4.2, "film's_largest_move_Å": 1.3}], "film's_bonds_changed_at_the_end": {"broken": {"Te–O": 9}, "made": {"Te–O": 7}}, "lasting_change_in_the_film_eV": 0.13}}}, "run_times": ["further relaxations at one charge, in r²SCAN at the searches' cutoff, in our DFT code, 2 runs (103 atoms): 71 to 85 s each on one H100.", "a stretch of the search for hops, in r²SCAN at the searches' cutoff, in our DFT code, 2 runs (103 atoms): 524 to 917 s each on one H100.", "single points in r²SCAN, with the search for lower states, in our DFT code, 6 runs (102 to 103 atoms): 173 to 595 s each on 8 vCPUs (AMD EPYC 9755).", "single points in r²SCAN, then r²SCAN+rVV10, then PBEsol, with the search for lower states, in our DFT code, 5 runs (103 atoms): 117 to 155 s each on 8 vCPUs (AMD EPYC 9755).", "single points in HSE06, then DD-PBE0, with the search for lower states, in our DFT code, 5 runs (103 atoms): 15 to 21 s each on one H100.", "relaxations of the film with the guest taken out, in r²SCAN at the searches' cutoff, in our DFT code, 2 runs (102 atoms): 452 to 492 s each on 4 vCPUs (AMD EPYC 9755)."]}